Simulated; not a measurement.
{"defect": "interstitial H", "place": "1.3 Å into the amorphous GeO₂ from interface 2, Ge(110) under GeO₂", "stack": "GeO₂ on Ge(110)", "series": ["interstitial H in a stack of GeO₂ on Ge(110), by its depth at interface 2, Ge(110) under GeO₂"], "model": "The clean cell has 202 atoms and is 11.4 × 12.0 Å in the plane. It repeats 16 Å of Ge and 12 Å of amorphous GeO₂, with no vacuum. In the plane the Ge has r²SCAN's lattice constant (a = 5.677 Å). The film is one small, fully bonded network of about 3.7 g/cm³, which stands in for the glass. The channel's atoms with one, two and three bonds to O number 10, 0 and 1 at interface 1, and 10, 0 and 1 at interface 2. The cell is one of 48 networks that were annealed by switching bonds under a model of springs, with four H atoms on chosen sorts of site. The learned potential PET-MAD relaxed the lowest, and r²SCAN chose among eight for a low energy, a clean gap, a small field in the channel and a usual density. The cell was aged until 47 anneals and pushes with PET-MAD proposed nothing that r²SCAN put 0.01 eV lower. r²SCAN then relaxed its atoms and its period. A real interface has many local structures, and this is only one.", "method": "Plane-wave PAW DFT in our DFT code, with waves that fade out about a cutoff of 510 eV and end at 561, the one k-point (¼, ¼, ¼) and 0.01 eV of Gaussian smearing. The meta-GGA r²SCAN and the screened hybrid HSE06 each relaxed all the atoms, at a fixed lattice. The learned potential PET-MAD, which knows no charge, relaxed 116 starts near this site and proposed 32 forms. Rough neutral single points, and then the relaxed states' orbitals, suggested which charges could be stable with the Fermi level between about -1.6 and 1.8 eV on HSE06's scale below. No charge past ±4 was tried, nor past ±2 in a cell that differs from the clean one only by an O atom or an added H. r²SCAN relaxed the likeliest forms, and some that were built by rule, with the charge +1, 0 or −1. In each charge that it held, it also relaxed any new form among the lowest two that another learned potential found from those forms and 32 or more distortions. That search had two rounds, whose starts and forms are counted together, repeats included. The second had more and other distortions, and handed up to twice as many forms to r²SCAN. HSE06 relaxed the lowest of them and further starts, with the charge +1, 0 or −1. Each charge's lowest state was then solved again, in every functional, with a free spin and a search for lower electronic states. A charge counts only if it stays at the defect. Its periodic images are removed by this study's own solution of Komsa and Pasquarello's model, with a Gaussian charge and a fitted dipole between layers of calculated permittivity, lined up at the far atoms. As a check, HSE06 relaxed each state again in a cell of twice the area, without that search. A layer's band edges are calculated apart, in the same functional on a k-mesh, and lined up by the potential at its inner atoms. They are the bulk material's, and lack a thin layer's confinement, though a monolayer's are those of the lone sheet. A crystal's have r²SCAN's shift from spin–orbit coupling, which nothing else has, and a glass's lie in the tails of its bands. No energy has vibrations or temperature.", "known_errors": "Against 10 measured levels of dangling bonds at Si and SiC under SiO₂, HSE06 was 0.58 eV off on average (28% of the gap). That failed our check, as it did no better between like cases than predicting no change. On Si its +1/0 levels were on average 0.31 eV too low (28%), and its 0/−1 levels 0.13 eV too high (12%). On SiC those of a C adatom over a second-layer C, which may not be the measured centre, were 2.01 eV too high (62%). Against 46 measured levels of main-group defects in bulk crystals, placed in the middle of such stacks' channels, HSE06 gave a value for 43, and was 0.13 eV off on average (7% of the gap). That missed our marks, but beat predicting no change between like cases. Against 24 measured levels of transition metals placed likewise, HSE06 was 0.18 eV off on average (13% of the gap). That passed our check. Against 9 measured levels in insulators, which are less surely assigned, HSE06 gave a value for 7, and was 0.54 eV off on average (8% of the insulator's calculated gap), mostly too low. That missed our marks, but beat predicting no change between like cases. Against 36 measured valence offsets at insulators, HSE06 was 0.73 eV off on average (36% of their size), mostly too low. That missed our marks, but beat predicting no change between like cases. HSE06's isotropic hyperfine couplings were a median of 22% from 9 measured ones. That missed our marks, but beat predicting no change between like cases. This stack's HSE06 barrier for holes from Ge into amorphous GeO₂, as a mean over its interfaces, is 0.70 eV (17%) under the median of 3 laboratories' measurements, which span 0.9 eV. A 4×4 k-mesh moved r²SCAN's formation energies of seven defects by up to 0.03 eV (about 1%) in a stack on Si that is 12 Å wide, and a Si vacancy's by 0.18 eV (about 5%) in one of 11 Å. The search for forms had one round unless the method says two, and it can miss a lower one, above all in a glass. After one round, a harder search put some charge over 0.1 eV lower in r²SCAN in 18 of 70 random defects, by 0.55 eV on average (19% of those formation energies) and up to 1.3. After two, a third round did so in 8 of 50 others, by 0.47 eV on average (23% of those formation energies) and up to 1.0. A state with fewer than two unpaired electrons had our DFT code's light search for lower electronic states, and its standard one lowered none of 180 such states. In 139 defects, VASP's r²SCAN levels on the same structures differed by 0.02 eV on average (0.8% of the first layer's HSE06 gap).", "notes": ["In HSE06's charge 0 the defect's rebonding has left Ge6 short of a bond, about 7 Å away and 1.0 Å into the Ge from interface 2, Ge(110) under GeO₂. In charge 0 an unpaired electron is centred there. A carrier on such an atom counts as staying at the defect, but the place given and the model of the images don't follow it there. ", "In HSE06's charge 0 and −1 the H is no atom or hydride, but still a proton on an anion, and each electron beyond charge +1 lies on the stack's own atoms beside it.", "The defect may have further levels in its own layer's wider gap, since a charge whose orbital lies in the bands of Ge can't be kept on it here.", "In charge −1 it lies 0.3 Å into the amorphous GeO₂ from interface 2, Ge(110) under GeO₂.", "At a level outside the gap of Ge, one of the two charges would in time give its carrier to those bands. It stays at the defect here, since this thin cell's gap is wider or its own atoms hold it."], "conventions": "Edges, levels and orbitals count from each functional's own valence edge of Ge, where that layer comes nearest to the defect. A formation energy has the Fermi level there, and exchanges atoms with H₂ molecules. Atoms keep their numbers in the clean stack. The near atoms' places count from the defect's centre, with z across the layers. Each is at its periodic image nearest that, so a bond may cross the cell's edge. An IAO charge is an atom's charge in our DFT code's intrinsic atomic orbitals. A distortion includes any shift of whole layers against each other, which so small a cell can exaggerate.", "band_edges_eV": {"HSE06": {"Ge": {"valence": 0.0, "conduction": 0.67}, "amorphous GeO₂": {"valence": -3.39, "conduction": 1.8}}, "HISS": {"Ge": {"valence": 0.0, "conduction": 0.93}, "amorphous GeO₂": {"valence": -3.89, "conduction": 2.39}}, "TASK": {"Ge": {"valence": 0.0, "conduction": 0.73}, "amorphous GeO₂": {"valence": -2.97, "conduction": 2.26}}, "r²SCAN": {"Ge": {"valence": 0.0, "conduction": 0.26}, "amorphous GeO₂": {"valence": -2.72, "conduction": 1.22}}, "G₀W₀ from HSE06, in the bulk crystal, on HSE06's scale, with no like correction to the defect's levels": {"known_error": "G₀W₀'s edges aren't shown to be better than the hybrids'.", "Ge": {"valence": -0.51, "conduction": 0.27}}}, "lowest held charges as the Fermi level rises through the gap of Ge": {"HSE06": ["+1"], "HISS": ["+1"], "TASK": ["+1", "0", "−1"], "r²SCAN": ["+1"]}, "charge_transition_levels": [{"charges": "+1/0", "eV": {"HSE06": 0.94, "HISS": 1.16, "TASK": 0.46, "r²SCAN": 0.64}, "against Ge": {"over the conduction edge": ["HSE06", "HISS", "r²SCAN"], "in the gap": ["TASK"]}, "in_HSE06": {"both_charges_can_be_the_lowest": false, "mass_weighted_distortion_angstrom_root_u": 14.1, "note": "The two charges differ in their bonds, so the distortion and any relaxation energy include that rebonding, which may have a barrier.", "from the edges of Ge, eV": {"over_valence": 0.94, "under_conduction": -0.27}, "from the edges of amorphous GeO₂, eV": {"over_valence": 4.32, "under_conduction": 0.86}, "at the fixed atoms of charge 0": {"vertical_level_eV": -0.09, "relaxation_energy_eV": 1.02}, "eV in a cell of twice the area": 0.97}}, {"charges": "+1/−1", "eV": {"HSE06": 0.75, "HISS": 1.0, "TASK": 0.58, "r²SCAN": 0.47}, "against Ge": {"over the conduction edge": ["HSE06", "HISS", "r²SCAN"], "in the gap": ["TASK"]}, "in_HSE06": {"both_charges_can_be_the_lowest": true, "mass_weighted_distortion_angstrom_root_u": 11.1, "note": "The two charges differ in their bonds, so the distortion and any relaxation energy include that rebonding, which may have a barrier.", "from the edges of Ge, eV": {"over_valence": 0.75, "under_conduction": -0.09}, "from the edges of amorphous GeO₂, eV": {"over_valence": 4.14, "under_conduction": 1.05}, "eV in a cell of twice the area": 0.75}}, {"charges": "0/−1", "eV": {"HSE06": 0.56, "HISS": 0.84, "TASK": 0.7, "r²SCAN": 0.3}, "against Ge": {"in the gap": ["HSE06", "HISS", "TASK"], "over the conduction edge": ["r²SCAN"]}, "in_HSE06": {"both_charges_can_be_the_lowest": false, "mass_weighted_distortion_angstrom_root_u": 16.5, "note": "The two charges differ in their bonds, so the distortion and any relaxation energy include that rebonding, which may have a barrier.", "from the edges of Ge, eV": {"over_valence": 0.56, "under_conduction": 0.1}, "from the edges of amorphous GeO₂, eV": {"over_valence": 3.95, "under_conduction": 1.24}, "at the fixed atoms of charge 0": {"vertical_level_eV": 0.96, "relaxation_energy_eV": 0.39}, "eV in a cell of twice the area": 0.54}}], "U = E(q+1) + E(q−1) − 2E(q), in eV, by q": {"0": {"HSE06": -0.37, "HISS": -0.32, "TASK": 0.24, "r²SCAN": -0.34}}, "charge_states": [{"charge": "+1", "formation_energy_eV": {"HSE06": -0.16, "HISS": -0.32, "r²SCAN": 0.09}, "in_HSE06": {"net_spin_moment_mu_B": 0, "atoms": [{"atom": "H203", "bonds_angstrom": {"O136": 1.016}, "iao_charge": 0.4}], "new_bonds_angstrom": {"O136–H203": 1.02}, "largest_move_of_a_host_atom_angstrom": {"within 5 Å": 0.33, "beyond": 0.15}, "included_correction_for_periodic_images_eV": 0.1, "near_atoms_angstrom": {"O152": [0.68, -0.02, -0.68], "H203": [0.4, 0.96, 0.5], "Ge106": [0.63, -1.79, -0.69], "O136": [0.29, 1.82, 1.02], "O164": [-2.21, 0.47, 0.42], "Ge125": [0.43, 1.07, -2.06], "O147": [0.43, -2.12, 0.99], "O170": [-0.85, 2.14, -1.49], "O176": [-0.73, -2.38, -1.58], "Ge109": [-0.54, 3.05, -0.04], "O145": [0.06, 0.09, -3.41], "Ge2": [1.73, -2.02, 2.22], "Ge108": [-3.27, 0.73, -0.94], "O153": [1.92, 1.93, -2.21], "Ge12": [1.62, 2.07, 2.42], "O196": [-2.62, 0.16, -2.45], "Ge7": [-2.93, 0.16, 2.08]}}, "change of HSE06's formation energy in a cell of twice the area, eV": 0.0, "higher_forms_without_the_electronic_search": {"r²SCAN": [{"eV_higher": 0.17, "net_spin_moment_mu_B": 0, "new_bonds_angstrom": {"O164–H203": 1.0}}, {"eV_higher": 0.61, "net_spin_moment_mu_B": 0, "new_bonds_angstrom": {"O170–H203": 1.04}}]}}, {"charge": "0", "formation_energy_eV": {"HSE06": 0.77, "HISS": 0.84, "r²SCAN": 0.73}, "in_HSE06": {"net_spin_moment_mu_B": 1, "atoms": [{"atom": "H203", "bonds_angstrom": {"O152": 0.965}, "iao_charge": 0.4}, {"atom": "Ge6", "bonds_angstrom": {"Ge15": 2.404, "Ge11": 2.408, "Ge5": 2.414}, "bond_angles_degrees": [104.8, 112.5, 113.4], "iao_charge": 0.04, "iao_charge_in_the_clean_stack": 0.46}, {"atom": "O156", "bonds_angstrom": {"Ge99": 1.75, "Ge106": 1.768}, "bond_angles_degrees": [122.7], "iao_charge": -0.83, "iao_charge_in_the_clean_stack": -0.81}, {"atom": "Ge106", "bonds_angstrom": {"O154": 1.734, "O147": 1.74, "O176": 1.748, "O156": 1.768}, "bond_angles_degrees": [101.9, 105.7, 107.6, 111.3, 112.0, 117.3], "iao_charge": 1.64, "iao_charge_in_the_clean_stack": 1.65}, {"atom": "O152", "bonds_angstrom": {"H203": 0.965, "Ge125": 1.739}, "bond_angles_degrees": [110.2], "iao_charge": -0.79, "iao_charge_in_the_clean_stack": -0.84}], "new_bonds_angstrom": {"Ge106–O156": 1.77, "O152–H203": 0.96}, "broken_bonds_angstrom": {"Ge6–O156": 2.77, "Ge106–O152": 3.04}, "largest_move_of_a_host_atom_angstrom": {"within 5 Å": 1.11, "beyond": 0.41}, "hirshfeld_spins": {"Ge6": 0.47}, "hyperfine_couplings_MHz": [{"atom": "Ge6", "isotope": "Ge-73", "isotropic": -211.1, "principal_values": [-261.0, -186.5, -185.8]}, {"atom": "O156", "isotope": "O-17", "isotropic": -61.1, "principal_values": [-69.5, -56.9, -56.8]}, {"atom": "Ge26", "isotope": "Ge-73", "isotropic": -26.5, "principal_values": [-31.0, -24.6, -23.8]}, {"atom": "Ge15", "isotope": "Ge-73", "isotropic": -9.5, "principal_values": [-13.7, -8.1, -6.9]}], "localised_orbitals": [{"eV": -0.1, "spin": "up", "filling": 1.0, "share_on_the_near_atoms": 0.51, "largest_shares": {"Ge6": 0.35, "Ge15": 0.06, "Ge26": 0.05}}], "included_correction_for_periodic_images_eV": 0.0, "near_atoms_angstrom": {"H203": [0.0, 0.0, 0.0], "O152": [0.78, 0.08, -0.57], "O164": [-2.16, 0.43, 0.42], "Ge125": [0.48, 1.21, -1.85], "O147": [0.45, -2.09, 0.97], "O136": [0.16, 2.22, 1.25], "O170": [-0.75, 2.38, -1.38], "Ge106": [0.68, -2.97, -0.52], "O176": [-0.69, -2.63, -1.55], "O145": [0.06, 0.35, -3.29], "Ge109": [-0.46, 3.32, 0.08], "Ge2": [1.73, -1.98, 2.21], "Ge108": [-3.23, 0.78, -0.92], "O196": [-2.58, 0.21, -2.42], "O153": [1.98, 2.04, -2.14], "Ge7": [-2.89, 0.18, 2.08], "Ge12": [1.56, 2.17, 2.37], "O154": [2.26, -2.7, -1.19], "O156": [0.68, -4.64, 0.03], "Ge11": [2.95, 4.14, 2.25], "Ge5": [3.04, -4.09, 2.28], "Ge99": [0.18, -5.98, -0.99], "Ge6": [1.53, -5.96, 2.32], "Ge15": [0.06, -5.93, 4.22]}}, "change of HSE06's formation energy in a cell of twice the area, eV": 0.03, "higher_forms_without_the_electronic_search": {"HSE06": [{"eV_higher": 0.11, "net_spin_moment_mu_B": 1, "new_bonds_angstrom": {"O164–H203": 0.98}, "broken_bonds_angstrom": {"Ge7–O164": 2.29}}], "r²SCAN": [{"eV_higher": 0.16, "net_spin_moment_mu_B": 1, "new_bonds_angstrom": {"O164–H203": 0.99}}, {"eV_higher": 0.29, "net_spin_moment_mu_B": 1, "new_bonds_angstrom": {"O164–H203": 0.98}, "broken_bonds_angstrom": {"Ge108–O164": 2.44}}, {"eV_higher": 0.9, "net_spin_moment_mu_B": 1, "new_bonds_angstrom": {"Ge3–H203": 1.55}, "broken_bonds_angstrom": {"Ge3–Ge4": 2.94}}]}}, {"charge": "−1", "formation_energy_eV": {"HSE06": 1.34, "HISS": 1.68, "r²SCAN": 1.03}, "in_HSE06": {"net_spin_moment_mu_B": 0, "atoms": [{"atom": "H203", "bonds_angstrom": {"O164": 0.969}, "iao_charge": 0.38}, {"atom": "Ge108", "bonds_angstrom": {"O196": 1.81, "O187": 1.85, "O166": 2.07}, "bond_angles_degrees": [93.3, 97.2, 97.2], "iao_charge": 0.84, "iao_charge_in_the_clean_stack": 1.6}, {"atom": "O164", "bonds_angstrom": {"H203": 0.969, "Ge7": 1.783}, "bond_angles_degrees": [112.0], "iao_charge": -0.78, "iao_charge_in_the_clean_stack": -0.79}], "new_bonds_angstrom": {"Ge111–O166": 2.02, "O164–H203": 0.97}, "broken_bonds_angstrom": {"Ge108–O164": 3.03}, "largest_move_of_a_host_atom_angstrom": {"within 5 Å": 1.47, "beyond": 0.37}, "included_correction_for_periodic_images_eV": 0.08, "near_atoms_angstrom": {"O152": [0.74, -0.17, -0.73], "H203": [-0.77, 0.23, 1.02], "O164": [-1.38, -0.5, 1.21], "Ge106": [0.69, -1.92, -0.78], "Ge125": [0.43, 1.03, -1.95], "O136": [0.11, 1.96, 1.23], "O147": [0.65, -2.42, 0.87], "O170": [-0.82, 2.12, -1.38], "O176": [-0.69, -2.54, -1.62], "Ge109": [-0.49, 3.08, 0.04], "Ge108": [-3.14, 0.88, -0.84], "O145": [0.03, 0.22, -3.42], "O153": [1.89, 1.95, -2.13], "Ge2": [1.73, -2.02, 2.2], "Ge12": [1.51, 2.08, 2.37], "Ge7": [-2.72, 0.01, 2.27], "O196": [-2.67, 0.33, -2.5], "O187": [-3.87, 2.51, -1.33], "O166": [-4.99, -0.06, -0.76]}}, "change of HSE06's formation energy in a cell of twice the area, eV": 0.01, "higher_forms_without_the_electronic_search": {"HSE06": [{"eV_higher": 0.04, "net_spin_moment_mu_B": 0, "new_bonds_angstrom": {"Ge106–O156": 1.76, "O152–H203": 0.96}, "broken_bonds_angstrom": {"Ge6–O156": 2.7, "Ge106–O152": 2.89}}], "r²SCAN": [{"eV_higher": 0.09, "net_spin_moment_mu_B": 0, "new_bonds_angstrom": {"Ge106–O156": 1.76, "O152–H203": 0.97}, "broken_bonds_angstrom": {"Ge6–O156": 2.71, "Ge106–O152": 2.86}}, {"eV_higher": 0.17, "net_spin_moment_mu_B": 0, "new_bonds_angstrom": {"Ge111–O166": 2.01, "O164–H203": 0.98}, "broken_bonds_angstrom": {"Ge108–O164": 2.82}}, {"eV_higher": 0.23, "net_spin_moment_mu_B": 0, "new_bonds_angstrom": {"Ge7–H203": 1.56}}, {"eV_higher": 0.41, "net_spin_moment_mu_B": 0, "new_bonds_angstrom": {"Ge3–H203": 1.57}}, {"eV_higher": 0.54, "net_spin_moment_mu_B": 0, "new_bonds_angstrom": {"Ge108–O170": 2.1, "Ge109–H203": 1.55}}, {"eV_higher": 0.76, "net_spin_moment_mu_B": 0, "new_bonds_angstrom": {"O164–H203": 0.97}, "broken_bonds_angstrom": {"Ge7–O164": 3.04}}, {"eV_higher": 0.79, "net_spin_moment_mu_B": 0, "new_bonds_angstrom": {"Ge108–H203": 1.54, "Ge109–O164": 2.03}}, {"eV_higher": 0.85, "net_spin_moment_mu_B": 0, "new_bonds_angstrom": {"Ge1–H203": 1.59}, "broken_bonds_angstrom": {"Ge1–Ge23": 2.91}}, {"eV_higher": 0.9, "net_spin_moment_mu_B": 0, "new_bonds_angstrom": {"Ge116–H203": 1.58}}]}}], "agreement_of_the_functionals": {"formation_energies_of_one_sign": "2 of 3"}, "run_times": ["r²SCAN relaxation in our DFT code (202 atoms): 109 s on 16 vCPUs (AMD EPYC).", "search of the defect's forms with the learned potential PET-MAD, 2 runs (203 atoms): 463 to 686 s each on 16 vCPUs (AMD EPYC).", "r²SCAN single point with a search for lower states in our DFT code (202 atoms): 102 s on 32 vCPUs (AMD EPYC).", "r²SCAN rough single points on the proposed forms in our DFT code, 7 runs (203 atoms): 171 to 205 s each on 16 vCPUs (AMD EPYC 9755, Intel Xeon 6975P-C).", "r²SCAN relaxation in our DFT code, 36 runs (202 to 203 atoms): 12 to 27 s each on one H100.", "relaxations with a learned potential, and not DFT, 6 runs (203 atoms): 9 to 22 s each on one shared H100.", "r²SCAN single point with a search for lower states in our DFT code, 4 runs (203 atoms): 13 to 16 s each on one H100.", "HSE06 relaxation in our DFT code (202 atoms): 318 s on 32 vCPUs (AMD EPYC).", "HSE06 single point with a search for lower states in our DFT code (202 atoms): 50 s on one H200.", "HSE06 relaxation in our DFT code, 8 runs (203 to 405 atoms): 19 to 116 s each on one H100.", "HSE06 single point with a search for lower states in our DFT code, 5 runs (203 atoms): 45 to 54 s each on one H100.", "HISS single point with a search for lower states in our DFT code, 3 runs (203 atoms): 58 to 61 s each on one H100.", "HISS single point with a search for lower states in our DFT code (202 atoms): 68 s on one H200.", "TASK single point with a search for lower states in our DFT code, 3 runs (203 atoms): 14 to 17 s each on one H100.", "TASK single point with a search for lower states in our DFT code (202 atoms): 105 s on 32 vCPUs (AMD EPYC).", "HSE06 relaxation in our DFT code (404 atoms): 1,584 s on 60 vCPUs (AMD EPYC)."]}